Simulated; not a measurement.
{"formula": "Na6MnF8", "space_group": "Fm-3m", "property": "a calculation that gave no result", "of": {"calculation": "magnetocrystalline anisotropy", "settings": {"functional": "r2SCAN", "self-consistent": false}}, "method": {"name": "magnetocrystalline anisotropy, for the crystal as relaxed in r²SCAN+U (U = 1.7 eV on Mn)", "program": "dft"}, "notes": ["The remaining notes are on the crystal's structure and ground state.", "In our tests on five chlorides and bromides, the gap in r²SCAN with a U was up to 1.5 eV too narrow. We have tested no fluoride, whose gap may be several eV too narrow.", "r²SCAN+U can choose the wrong magnetic order, or give one to a crystal that really has none."], "caution": "The crystal's structure or ground state is in some doubt; see the notes after the results.", "structure": {"cell": {"a": 9.233}, "sites": [["Na", "24d", 0, 0.25, 0.25], ["Mn", "4a", 0, 0, 0], ["F", "8c", 0.25, 0.25, 0.25], ["F", "24e", 0.2281, 0, 0]], "relaxed_in": "r²SCAN+U (U = 1.7 eV on Mn)", "starting_structure": "a calculated one, made by putting other elements into a structure from the Materials Project or the Crystallography Open Database and relaxing it with the learned potential PET-OMat"}, "ground_state": {"method": "r²SCAN+U", "program": "dft", "energy_above_hull_meV_per_atom": 11, "magnetic_order": "ferromagnetic", "kind_of_order_is_decided_in_this_method": false}, "notes_on_the_results": {"notes": ["It gave no orbital moments. Spin–orbit coupling is added to the collinear state by second variation. In r²SCAN the spin moments within atomic spheres are Mn 4.21, F2 0.04 μB. This calculation leaves out the U, so its moments and gap differ from the ground state's. The net spin moment gives μ₀M = 0.30 T. Without spin–orbit coupling, and on a rough k-mesh, the gap is about 3.0 eV. The crystal and its order are cubic, so to second order in the coupling no direction is favoured. The fourth-order constant that is left isn't calculated. Orbital moments within atomic spheres are all under 0.002 μB. The finest k-mesh has 64 points, with 114 empty bands and a smearing of 0.05 eV.", "The remaining notes are on the crystal's structure and ground state.", "The magnetic order is undecided, since the lowest states are too close to rank with confidence.", "The gap depends on the order: in r²SCAN+U and on the same k-points, another state, with opposed spins and no net moment, has a gap that is 0.12 eV wider."]}, "run_times": {"this_calculation": ["r²SCAN single point with force-theorem magnetic anisotropy (15 atoms, 4×4×4 k-mesh, spin-polarised): 36 s on 4 vCPUs (Intel Xeon)."]}}